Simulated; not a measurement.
{"subject": "A step of wet etching: the Si–H bond of Si(SiH₃)F₂–H, attacked in water by F⁻, with 3 further water molecules", "context": "The cluster is a free molecule that stands for one site of silicon, with no lattice to hold it. The etchant is met in ammonium fluoride and buffered HF. Clusters and etchants are crossed systematically, so this needn't be a workable etch, and one step's rate isn't a film's etch rate.", "cluster_smiles": "F[Si:1](F)([SiH3])[H:2]", "etchant_smiles": "[F-:3]", "numbered_atoms": "1 is the centre, 2 leaves it, and 3 or an atom like it attacks. Protons on N, O, S and halogens are free to move, so the names are of the starting forms.", "total_charge": -1, "method": {"search": "A learned potential (OrbMol-v2), with a correction for the solvent that we fitted to DFT, searched at random for the complexes, intermediates and saddles, with protons passing directly or by way of the other molecules. It kept only paths on which the named etchant breaks the named bond, though a water may bind the centre too, and which leave the cluster's other bonds whole. So an attack by another of the molecules, on another bond or on a capping group may be faster. Most of that search ran on a quicker network that we taught to copy the potential, which then refined the lowest. All structures are closed shells, so no path by way of radicals, or of the solid's own electrons and holes, was searched.", "structures_and_vibrations": "B3LYP-D4 in PySCF, in a C-PCM continuum of water with SMD's radii (but at least 2 Å for metals), then converged the lowest candidates, followed each saddle downhill to both its ends by relaxations in short steps, and gave the vibrations, by differences of its forces. Its basis is def2-SVP on H to F, and def2-TZVP on heavier atoms without the main groups' f functions, with diffuse functions on N, chalcogens and halogens. Every structure, vibration and energy here is from DFT or beyond. ", "energies": "Final energies are single points by PySCF, in the def2-TZVPD basis with density fitting, in SMD's continuum of water at 25 °C, with SMD18's radii for Br and I and at least 2 Å for each metal. Elements past Kr have def2's scalar-relativistic core potentials, and there is no other relativity, no spin–orbit coupling and no counterpoise correction. The second continuum is C-PCM, with 1.2 times the van der Waals radii (1.32 Å for H, and at least 2.4 Å for metals) and no surface tensions. The values in a vacuum are on the same structures. There most ions with two or more negative charges don't bind their last electrons, which only the basis holds in. CCSD(T) is a composite estimate of its basis limit in a vacuum, with ωB97M-V's solvation energy added: Hartree–Fock in quadruple zeta, MP2's correlation extrapolated from triple and quadruple zeta (both by PySCF), and Psi4's DLPNO-CCSD(T) less its local MP2 in triple zeta, with its normal cut-offs, but for a tight one on pairs and looser ones on triples. The bases are jun-cc-pV(n+d)Z for H, B to F and Al to Cl, cc-pwCVnZ for the d block, and aug-cc-pwCVnZ less its highest diffuse shell for the heavier p block, with core potentials from Cu on. The d block's outer cores and the heavier p block's d shells are correlated, and other cores are frozen. On 14 small reactions of ours, the local approximation was 0.014 eV (0.6% of their mean size) from canonical CCSD(T) on average, and at most 0.04 eV (3%), and bound every complex a little too weakly.", "charges_and_bond_orders": "Charges, Wiberg's bond orders (both in intrinsic atomic orbitals) and frontier levels are ωB97M-V's in SMD. Atoms are numbered by their lines in that point's own structure, and angles are in degrees.", "free_energies": "A free energy adds to each method's energy the zero-point and thermal terms of a rigid rotor and harmonic oscillator, with Grimme's free-rotor entropy for soft modes, at 1 mol/L. Each state is the lowest arrangement that was found for it, with no symmetry number or entropy of conformers, so values are for one bond. Changes of conformer and of hydrogen bonds, the moves of protons away from an intermediate's centre or within the reactants' and products' complexes, and a metal's uptake of water are all taken to be fast.", "barriers_and_rates": "The barrier is the largest rise in free energy along the path, from the separate reactants, their complex, or any intermediate that is reached before that rise's top. B3LYP-D4, with estimated thermal terms, judges which minima off the path are so reached. But where such a minimum seemed deep enough to raise the barrier, and its way in lay within about 30 kJ/mol of that top, ωB97M-V at 25 °C settles it for all methods. Every method's barrier is along the path that is lowest by ωB97M-V, which needn't be its own lowest. Rates are Eyring's, with no tunnelling or recrossing. The continuum is that of pure water at 25 °C at every temperature, which is a rough stand-in for a hot or concentrated bath, and its own entropy is counted in the energy. Bringing molecules together costs a gas's entropy here, so a barrier from the separate reactants probably grows too fast with temperature, by roughly 15 kJ/mol in 100 K, and these rates give no reliable activation energy."}, "known_errors": "These calculations missed their check against measurements, in every method. On 31 measured rates of molecules in water, ωB97M-V's barriers are 13 kJ/mol (17%) off on average, which is over a hundredfold in rate. It orders 49 of 53 clearly different pairs of molecules' rates rightly, but its differences are about as far off as the measured ones are large. Against 19 etch rates of Si, Ge and their compounds, each taken as one site's barrier, it's 27 kJ/mol (30%) off, and orders only 16 of 21 clear pairs rightly, so it doesn't predict selectivities. Its 22 activation energies are 30 kJ/mol (51%) too low on average. No molecule tested an oxidation, fluoride's attack on Si, or any bond of Si or Ge but Si–O, and nothing tested HfO₂, ZrO₂, a low-k film or any III–V compound but AlN. For Si–Si and Si–H bonds, ωB97M-V's barriers are 4 kJ/mol (5%) off on average against five etch rates of silicon, in baths with no oxidant. In our own tests, three new searches in place of the one, with an earlier and less thorough way of following them up, moved 102 barriers by 4 kJ/mol (6%) on average, 13 of them by over 10, and by at most 26. Converging and vibrating the structures again in a triple-zeta basis on every atom moved 21 smaller cases' barriers by 1.2 kJ/mol (1.4%) on average, and by at most 4. The forces leave out the grid's response. Adding it, on a finer grid, moved 34 structures' free energies by 0.3 kJ/mol on average (0.4% of a typical barrier), and by at most 3.", "separate_reactants": {"about": "The zero of every level is the cluster alone at 1 mol/L, and the etchant together with its waters at 1 mol/L, each in the continuum.", "cluster": {"centre": "Si2", "centre's_charge": 1.35, "centre's_neighbours": [{"atoms": "Si2–H5", "group": "H, which leaves", "length_ang": 1.476, "bond_order": 0.89, "charge": -0.18}, {"atoms": "Si2–F1", "group": "F", "length_ang": 1.621, "bond_order": 0.63, "charge": -0.59, "hydrogen_bonds_accepted": 0, "angle_from_the_leaving_atom": 107}, {"atoms": "Si2–F3", "group": "F", "length_ang": 1.621, "bond_order": 0.63, "charge": -0.59, "hydrogen_bonds_accepted": 0, "angle_from_the_leaving_atom": 107}, {"atoms": "Si2–Si4", "group": "SiH₃", "length_ang": 2.346, "bond_order": 0.95, "charge": 0.35, "angle_from_the_leaving_atom": 119}], "highest_filled_eV": -10.514, "lowest_empty_eV": 1.002}, "etchant_with_its_waters": {"molecules": "F⁻ + 3 H₂O", "highest_filled_eV": -11.043, "imaginary_modes_counted_as_real_per_cm": ["44i"]}}, "mechanism": "associative: the centre takes a new group, and the bond breaks afterwards", "lowest_path_found": [{"point": "saddle 1", "what": "Between the two ends of its descents, Si2–F6 forms and Si2–O7 forms.", "unstable_mode_per_cm": "124i", "that_mode_mostly_changes": ["Si2–F6"], "free_energy_at_25_C_kJ_per_mol": {"ωB97M-V": 77.5, "PBE0-D3(BJ)": 82.0, "r²SCAN-D4": 72.5, "LC-ωPBE-D3(BJ)": 83.5, "CCSD(T)": 91.1, "ωB97M-V in C-PCM": 70.8}, "energy_without_thermal_terms_by_ωB97M-V_kJ_per_mol": 6.7, "centre": "Si2", "centre's_charge": 1.33, "centre's_neighbours": [{"atoms": "Si2–H5", "group": "H, which leaves", "length_ang": 1.472, "bond_order": 0.86, "charge": -0.21}, {"atoms": "Si2–F1", "group": "F", "length_ang": 1.681, "bond_order": 0.53, "charge": -0.64, "hydrogen_bonds_accepted": 0, "angle_from_the_leaving_atom": 96}, {"atoms": "Si2–F3", "group": "F", "length_ang": 1.646, "bond_order": 0.58, "charge": -0.6, "hydrogen_bonds_accepted": 0, "angle_from_the_leaving_atom": 139}, {"atoms": "Si2–Si4", "group": "SiH₃", "length_ang": 2.353, "bond_order": 0.91, "charge": 0.28, "angle_from_the_leaving_atom": 112}, {"atoms": "Si2–F6", "group": "F", "length_ang": 2.647, "bond_order": 0.1, "charge": -0.77, "hydrogen_bonds_accepted": 1, "angle_from_the_leaving_atom": 67}, {"atoms": "Si2–O7", "group": "OH₂", "length_ang": 2.095, "bond_order": 0.3, "charge": -0.72, "hydrogen_bonds_accepted": 0, "angle_from_the_leaving_atom": 82}]}, {"point": "intermediate 1", "what": "an adduct", "molecules": "Si₂H₆OF₃⁻ + 2 H₂O", "free_energy_at_25_C_kJ_per_mol": {"ωB97M-V": 12.9, "PBE0-D3(BJ)": 23.1, "r²SCAN-D4": 11.4, "LC-ωPBE-D3(BJ)": 24.2, "CCSD(T)": 24.8, "ωB97M-V in C-PCM": 6.8}, "energy_without_thermal_terms_by_ωB97M-V_kJ_per_mol": -59.8, "centre": "Si2", "centre's_charge": 1.38, "centre's_neighbours": [{"atoms": "Si2–H5", "group": "H, which leaves", "length_ang": 1.506, "bond_order": 0.79, "charge": -0.29}, {"atoms": "Si2–F1", "group": "F", "length_ang": 1.721, "bond_order": 0.48, "charge": -0.67, "hydrogen_bonds_accepted": 0, "angle_from_the_leaving_atom": 91}, {"atoms": "Si2–F3", "group": "F", "length_ang": 1.705, "bond_order": 0.49, "charge": -0.65, "hydrogen_bonds_accepted": 0, "angle_from_the_leaving_atom": 163}, {"atoms": "Si2–Si4", "group": "SiH₃", "length_ang": 2.389, "bond_order": 0.84, "charge": 0.22, "angle_from_the_leaving_atom": 101}, {"atoms": "Si2–F6", "group": "F", "length_ang": 1.767, "bond_order": 0.43, "charge": -0.63, "hydrogen_bonds_accepted": 1, "angle_from_the_leaving_atom": 89}, {"atoms": "Si2–O7", "group": "OH₂", "length_ang": 2.124, "bond_order": 0.28, "charge": -0.71, "hydrogen_bonds_accepted": 0, "angle_from_the_leaving_atom": 82}], "imaginary_modes_counted_as_real_per_cm": ["11i"]}, {"point": "saddle 2", "what": "Between the two ends of its descents, Si2–H5 breaks, H13 moves from O7 to O8, H15 moves from O8 to O9 and H17 moves from O9 to H5.", "unstable_mode_per_cm": "371i", "that_mode_mostly_changes": ["H5–H17", "O9–H17"], "free_energy_at_25_C_kJ_per_mol": {"ωB97M-V": 71.4, "PBE0-D3(BJ)": 68.5, "r²SCAN-D4": 48.6, "LC-ωPBE-D3(BJ)": 78.1, "CCSD(T)": 90.7, "ωB97M-V in C-PCM": 69.4}, "energy_without_thermal_terms_by_ωB97M-V_kJ_per_mol": 5.8, "centre": "Si2", "centre's_charge": 1.52, "centre's_neighbours": [{"atoms": "Si2–H5", "group": "H, which leaves", "length_ang": 1.637, "bond_order": 0.48, "charge": -0.32}, {"atoms": "Si2–F1", "group": "F", "length_ang": 1.724, "bond_order": 0.48, "charge": -0.66, "hydrogen_bonds_accepted": 0, "angle_from_the_leaving_atom": 177}, {"atoms": "Si2–F3", "group": "F", "length_ang": 1.731, "bond_order": 0.46, "charge": -0.67, "hydrogen_bonds_accepted": 0, "angle_from_the_leaving_atom": 89}, {"atoms": "Si2–Si4", "group": "SiH₃", "length_ang": 2.411, "bond_order": 0.8, "charge": 0.2, "angle_from_the_leaving_atom": 87}, {"atoms": "Si2–F6", "group": "F", "length_ang": 1.743, "bond_order": 0.46, "charge": -0.67, "hydrogen_bonds_accepted": 0, "angle_from_the_leaving_atom": 87}, {"atoms": "Si2–O7", "group": "OH", "length_ang": 1.778, "bond_order": 0.54, "charge": -0.89, "hydrogen_bonds_accepted": 1, "angle_from_the_leaving_atom": 90}], "other_changing_bonds": [{"atoms": "H5–H17", "length_ang": 1.118, "bond_order": 0.26}, {"atoms": "O8–H15", "length_ang": 1.465, "bond_order": 0.23}, {"atoms": "O9–H15", "length_ang": 1.053, "bond_order": 0.61}, {"atoms": "O9–H17", "length_ang": 1.12, "bond_order": 0.53}], "other_imaginary_modes_counted_as_real_per_cm": ["7i"]}, {"point": "the products' complex", "molecules": "Si₂H₄OF₃⁻ + H₂ + 2 H₂O", "free_energy_at_25_C_kJ_per_mol": {"ωB97M-V": -107.5, "PBE0-D3(BJ)": -92.3, "r²SCAN-D4": -111.0, "LC-ωPBE-D3(BJ)": -96.1, "CCSD(T)": -101.8, "ωB97M-V in C-PCM": -115.2}, "energy_without_thermal_terms_by_ωB97M-V_kJ_per_mol": -153.7, "centre": "Si2", "centre's_charge": 1.65, "centre's_neighbours": [{"atoms": "Si2–H5", "group": "H₂, which leaves", "length_ang": 4.18, "bond_order": 0, "charge": 0.0}, {"atoms": "Si2–F1", "group": "F", "length_ang": 1.655, "bond_order": 0.58, "charge": -0.61, "hydrogen_bonds_accepted": 0}, {"atoms": "Si2–F3", "group": "F", "length_ang": 1.722, "bond_order": 0.48, "charge": -0.66, "hydrogen_bonds_accepted": 0}, {"atoms": "Si2–Si4", "group": "SiH₃", "length_ang": 2.351, "bond_order": 0.87, "charge": 0.25}, {"atoms": "Si2–F6", "group": "F", "length_ang": 1.772, "bond_order": 0.43, "charge": -0.64, "hydrogen_bonds_accepted": 1}, {"atoms": "Si2–O7", "group": "OH", "length_ang": 1.659, "bond_order": 0.74, "charge": -0.94, "hydrogen_bonds_accepted": 0}]}], "barrier": {"at_25_C_kJ_per_mol": {"ωB97M-V": 92.7, "PBE0-D3(BJ)": 91.4, "r²SCAN-D4": 86.7, "LC-ωPBE-D3(BJ)": 92.0, "CCSD(T)": 100.0, "ωB97M-V in C-PCM": 89.8}, "range_over_the_methods_kJ_per_mol": 13.3, "that_range_as_percent_of_ωB97M-V's_barrier": 14, "by_ωB97M-V_it_runs": "from intermediate 2, a side well that is reached more easily than that top, to saddle 1", "its_parts_by_ωB97M-V_kJ_per_mol": {"energy_in_a_vacuum": 134.6, "the_continuum": -45.4, "zero_point_energy": -1.2, "thermal_enthalpy": -4.4, "minus_T_times_entropy": 9.1}, "the_same_rise_by_the_structures'_B3LYP-D4_kJ_per_mol": 84.7}, "rates": [{"celsius": 25, "barrier_by_ωB97M-V_kJ_per_mol": 92.7, "log10_of_the_rate_per_second_with_1_mol_per_L_of_etchant": {"ωB97M-V": -3.4, "PBE0-D3(BJ)": -3.2, "r²SCAN-D4": -2.4, "LC-ωPBE-D3(BJ)": -3.3, "CCSD(T)": -4.7, "ωB97M-V in C-PCM": -2.9}, "log10_of_the_dilute_rate_constant_from_the_separate_reactants_by_ωB97M-V_L_per_mol_s": -0.8}, {"celsius": 80, "barrier_by_ωB97M-V_kJ_per_mol": 94.2, "log10_of_the_rate_per_second_with_1_mol_per_L_of_etchant": {"ωB97M-V": -1.1, "PBE0-D3(BJ)": -1.0, "r²SCAN-D4": -0.2, "LC-ωPBE-D3(BJ)": -1.2, "CCSD(T)": -2.4, "ωB97M-V in C-PCM": -0.6}}], "no_reactants'_complex": "By ωB97M-V at 25 °C, the lowest that was found lies above both the separate reactants and a saddle or held point that leads on from it, so it's left out, and the path starts from the separate reactants.", "another_path": {"mechanism": "associative: the centre takes a new group, and the bond breaks afterwards", "points": [{"point": "saddle 3", "what": "Between the two ends of its descents, Si2–F6 forms.", "unstable_mode_per_cm": "36i", "that_mode_mostly_changes": ["Si2–F6"], "free_energy_at_25_C_kJ_per_mol": {"ωB97M-V": 28.9, "PBE0-D3(BJ)": 33.7, "r²SCAN-D4": 28.5, "LC-ωPBE-D3(BJ)": 32.4, "CCSD(T)": 33.7, "ωB97M-V in C-PCM": 32.2}, "energy_without_thermal_terms_by_ωB97M-V_kJ_per_mol": -28.7, "centre": "Si2", "centre's_charge": 1.33, "centre's_neighbours": [{"atoms": "Si2–H5", "group": "H, which leaves", "length_ang": 1.47, "bond_order": 0.89, "charge": -0.18}, {"atoms": "Si2–F1", "group": "F", "length_ang": 1.63, "bond_order": 0.61, "charge": -0.59, "hydrogen_bonds_accepted": 0, "angle_from_the_leaving_atom": 105}, {"atoms": "Si2–F3", "group": "F", "length_ang": 1.627, "bond_order": 0.62, "charge": -0.59, "hydrogen_bonds_accepted": 0, "angle_from_the_leaving_atom": 106}, {"atoms": "Si2–Si4", "group": "SiH₃", "length_ang": 2.34, "bond_order": 0.95, "charge": 0.36, "angle_from_the_leaving_atom": 124}, {"atoms": "Si2–F6", "group": "F", "length_ang": 3.029, "bond_order": 0, "charge": -0.68, "hydrogen_bonds_accepted": 3, "angle_from_the_leaving_atom": 65}]}, {"point": "intermediate 2", "what": "an adduct", "molecules": "Si₂H₄F₃⁻ + 3 H₂O", "free_energy_at_25_C_kJ_per_mol": {"ωB97M-V": -15.1, "PBE0-D3(BJ)": -9.4, "r²SCAN-D4": -14.2, "LC-ωPBE-D3(BJ)": -8.4, "CCSD(T)": -9.0, "ωB97M-V in C-PCM": -18.9}, "energy_without_thermal_terms_by_ωB97M-V_kJ_per_mol": -82.5, "centre": "Si2", "centre's_charge": 1.36, "centre's_neighbours": [{"atoms": "Si2–H5", "group": "H, which leaves", "length_ang": 1.482, "bond_order": 0.86, "charge": -0.22}, {"atoms": "Si2–F1", "group": "F", "length_ang": 1.667, "bond_order": 0.56, "charge": -0.59, "hydrogen_bonds_accepted": 1, "angle_from_the_leaving_atom": 115}, {"atoms": "Si2–F3", "group": "F", "length_ang": 1.772, "bond_order": 0.43, "charge": -0.64, "hydrogen_bonds_accepted": 1, "angle_from_the_leaving_atom": 89}, {"atoms": "Si2–Si4", "group": "SiH₃", "length_ang": 2.354, "bond_order": 0.92, "charge": 0.28, "angle_from_the_leaving_atom": 127}, {"atoms": "Si2–F6", "group": "F", "length_ang": 1.736, "bond_order": 0.47, "charge": -0.67, "hydrogen_bonds_accepted": 0, "angle_from_the_leaving_atom": 91}]}, {"point": "saddle 4", "what": "Between the two ends of its descents, Si2–O7 forms, Si2–H5 breaks, H14 moves from O7 to O9 and H18 moves from O9 to H5.", "unstable_mode_per_cm": "470i", "that_mode_mostly_changes": ["O9–H18", "Si2–H5"], "free_energy_at_25_C_kJ_per_mol": {"ωB97M-V": 89.2, "PBE0-D3(BJ)": 86.4, "r²SCAN-D4": 68.4, "LC-ωPBE-D3(BJ)": 97.6, "CCSD(T)": 98.6, "ωB97M-V in C-PCM": 84.0}, "energy_without_thermal_terms_by_ωB97M-V_kJ_per_mol": 36.4, "centre": "Si2", "centre's_charge": 1.59, "centre's_neighbours": [{"atoms": "Si2–H5", "group": "H₂, which leaves", "length_ang": 2.097, "bond_order": 0.17, "charge": -0.24}, {"atoms": "Si2–F1", "group": "F", "length_ang": 1.618, "bond_order": 0.62, "charge": -0.58, "hydrogen_bonds_accepted": 0, "angle_from_the_leaving_atom": 78}, {"atoms": "Si2–F3", "group": "F", "length_ang": 1.612, "bond_order": 0.63, "charge": -0.58, "hydrogen_bonds_accepted": 0, "angle_from_the_leaving_atom": 83}, {"atoms": "Si2–Si4", "group": "SiH₃", "length_ang": 2.332, "bond_order": 0.93, "charge": 0.36, "angle_from_the_leaving_atom": 81}, {"atoms": "Si2–F6", "group": "F", "length_ang": 1.642, "bond_order": 0.58, "charge": -0.6, "hydrogen_bonds_accepted": 0, "angle_from_the_leaving_atom": 176}], "other_changing_bonds": [{"atoms": "H5–H18", "length_ang": 0.904, "bond_order": 0.62}, {"atoms": "O9–H18", "length_ang": 1.425, "bond_order": 0.26}], "other_imaginary_modes_counted_as_real_per_cm": ["10i"]}, "the products' complex"], "barrier_at_25_C_kJ_per_mol": {"ωB97M-V": 104.4, "PBE0-D3(BJ)": 95.8, "r²SCAN-D4": 82.6, "LC-ωPBE-D3(BJ)": 106.0, "CCSD(T)": 107.5, "ωB97M-V in C-PCM": 102.9}}, "other_minima": [{"point": "intermediate 3", "what": "an adduct", "molecules": "Si₂H₅OF₂⁻ + HF + 2 H₂O", "free_energy_at_25_C_kJ_per_mol": {"ωB97M-V": 8.4, "PBE0-D3(BJ)": 8.2, "r²SCAN-D4": 4.8, "LC-ωPBE-D3(BJ)": 10.6, "CCSD(T)": 17.5, "ωB97M-V in C-PCM": -1.1}, "energy_without_thermal_terms_by_ωB97M-V_kJ_per_mol": -61.5, "centre": "Si2", "centre's_charge": 1.33, "centre's_neighbours": [{"atoms": "Si2–H5", "group": "H, which leaves", "length_ang": 1.486, "bond_order": 0.85, "charge": -0.23}, {"atoms": "Si2–F1", "group": "F", "length_ang": 1.75, "bond_order": 0.45, "charge": -0.68, "hydrogen_bonds_accepted": 0, "angle_from_the_leaving_atom": 90}, {"atoms": "Si2–F3", "group": "F", "length_ang": 1.786, "bond_order": 0.41, "charge": -0.64, "hydrogen_bonds_accepted": 1, "angle_from_the_leaving_atom": 88}, {"atoms": "Si2–Si4", "group": "SiH₃", "length_ang": 2.357, "bond_order": 0.91, "charge": 0.27, "angle_from_the_leaving_atom": 123}, {"atoms": "Si2–O7", "group": "OH", "length_ang": 1.702, "bond_order": 0.67, "charge": -0.88, "hydrogen_bonds_accepted": 1, "angle_from_the_leaving_atom": 118}], "imaginary_modes_counted_as_real_per_cm": ["21i"]}], "net_reaction": {"about": "That bond's reaction with the neutral reagent, between separate molecules in the continuum with no explicit water, each at 1 mol/L but for water, which is pure. Against eight measured equilibria, ωB97M-V's net reactions are 28 kJ/mol (109%) too favourable for the four in which HF replaces a borate's OH, and 6 (47%) off on average for the rest. Against the NBS tables (Wagman et al., J. Phys. Chem. Ref. Data 11, Suppl. 2, 1982), ωB97M-V in SMD hydrates a lone HF 14 kJ/mol (43%) too weakly, and a water 4 kJ/mol (16%) too strongly, which by itself makes the side with HF too high.", "smiles": "F + F[SiH](F)[SiH3] >> F[Si](F)(F)[SiH3] + [H][H]", "free_energy_at_25_C_kJ_per_mol": {"ωB97M-V": -122.0, "PBE0-D3(BJ)": -112.6, "r²SCAN-D4": -129.6, "LC-ωPBE-D3(BJ)": -115.4, "CCSD(T)": -121.9, "ωB97M-V in C-PCM": -126.8}, "energy_without_thermal_terms_by_ωB97M-V_kJ_per_mol": -117.6}, "other_saddles_or_held_points": {"about": "These are the structures' own B3LYP-D4 energies, with no thermal terms, above the separate reactants. None is on the paths above.", "list": [{"between": ["intermediate 3", "intermediate 2"], "is_a_saddle": true, "energy_kJ_per_mol": -16.2, "changing_bonds_ang": ["Si–F 3.09", "Si–O 3.07"]}, {"between": ["intermediate 3", "a side reaction's product"], "is_a_saddle": true, "energy_kJ_per_mol": 17.5, "changing_bonds_ang": ["Si–F 1.86", "Si–F 1.89", "F–H 1.50", "F–H 1.49", "O–H 1.21", "O–H 1.21"]}, {"between": ["intermediate 2", "an adduct"], "is_a_saddle": true, "energy_kJ_per_mol": 28.1, "changing_bonds_ang": ["O–H 2.22", "O–H 1.05", "O–H 1.48"]}, {"between": ["the products' complex", "an adduct"], "is_a_saddle": true, "energy_kJ_per_mol": 34.8, "changing_bonds_ang": ["Si–H 1.57", "H–H 1.35", "O–H 1.17", "O–H 1.03", "O–H 1.25"]}]}, "starts_in_the_search": 7711, "series": ["Si–H, with F or SiH₃ on the centre, in which what changes is the number of SiH₃ groups on the centre", "Si(SiH₃)–H, with H or F on the centre, in which what changes is the number of F groups on the centre", "Si(SiH₃)F₂–H with each etchant"], "structures_ang": {"the separate cluster": ["F 0.744 1.172 1.769", "Si -0.167 1.025 0.436", "F 0.447 2.118 -0.592", "Si 0.087 -1.126 -0.465", "H -1.520 1.492 0.795", "H -0.664 -1.192 -1.743", "H 1.530 -1.375 -0.700", "H -0.457 -2.113 0.500"], "saddle 1": ["F -1.458 1.941 1.556", "Si -0.516 1.252 0.346", "F 0.071 0.067 1.326", "Si 1.230 2.820 0.180", "H -1.508 1.412 -0.730", "F -2.326 -0.679 0.307", "O 0.491 0.149 -1.123", "O -1.294 -2.905 0.518", "O 1.106 -2.320 -0.476", "H 1.291 3.394 -1.196", "H 2.560 2.199 0.446", "H 1.094 3.971 1.119", "H 0.755 -0.800 -0.895", "H 0.004 0.104 -1.961", "H -1.739 -1.969 0.460", "H -1.257 -3.122 1.461", "H 0.230 -2.623 -0.094", "H 1.266 -2.889 -1.244"], "intermediate 1": ["F -0.657 2.521 0.583", "Si -0.147 1.159 -0.337", "F -1.010 0.147 0.729", "Si -1.868 1.288 -1.989", "H 0.940 1.973 -0.988", "F 0.550 -0.297 -1.054", "O 1.345 0.924 1.156", "O 0.622 -2.725 0.065", "O 1.429 -1.479 2.358", "H -2.487 -0.032 -2.345", "H -3.034 2.162 -1.636", "H -1.383 1.833 -3.301", "H 0.755 -1.552 3.051", "H 2.229 1.048 0.778", "H -0.267 -3.110 0.089", "H 0.516 -1.859 -0.393", "H 1.098 -2.041 1.612", "H 1.368 0.040 1.622"], "saddle 2": ["F -1.801 -1.511 -1.292", "Si -0.679 -0.800 -0.192", "F 0.243 -0.106 -1.482", "Si 0.681 -2.790 -0.239", "H 0.394 -0.190 0.883", "F -1.585 -1.375 1.181", "O -1.603 0.719 -0.134", "O -0.390 2.994 -0.321", "O 1.524 1.731 0.683", "H 2.017 -2.627 0.433", "H 1.043 -3.295 -1.610", "H 0.102 -4.006 0.431", "H -0.946 2.141 -0.314", "H -2.239 0.710 0.594", "H 0.803 2.372 0.259", "H -0.256 3.222 -1.254", "H 0.978 0.760 0.791", "H 1.715 2.052 1.583"], "the products' complex": ["F -0.508 -2.517 1.968", "Si 0.231 -1.514 0.878", "F 1.630 -2.516 0.946", "Si 0.044 -1.922 -1.430", "H 1.420 1.497 -1.765", "F -1.284 -0.597 0.821", "O 1.073 -0.241 1.531", "O 0.007 2.336 1.694", "O -1.772 1.784 -0.353", "H 1.372 -1.984 -2.105", "H -0.611 -3.242 -1.669", "H -0.770 -0.908 -2.157", "H -0.606 2.310 0.921", "H 0.614 0.626 1.605", "H 0.714 2.946 1.433", "H 1.455 1.271 -1.040", "H -1.650 0.857 -0.050", "H -1.358 1.814 -1.229"], "saddle 3": ["F -0.098 -3.411 -0.702", "Si 0.568 -1.962 -0.364", "F 2.102 -2.123 -0.882", "Si -0.495 -0.362 -1.700", "H 0.634 -1.905 1.103", "F 0.025 0.759 0.850", "O -1.981 -0.487 1.949", "O -0.746 3.137 0.122", "O 2.619 0.751 0.892", "H 0.368 0.817 -1.928", "H -1.826 0.007 -1.169", "H -0.706 -1.029 -3.019", "H -2.681 -0.452 1.282", "H -1.216 -0.002 1.535", "H -0.447 2.222 0.382", "H -0.619 3.171 -0.838", "H 2.877 0.115 1.576", "H 1.623 0.753 0.911"], "intermediate 2": ["F -1.721 -0.862 1.013", "Si -0.624 -1.921 0.338", "F 0.565 -1.377 1.534", "Si 0.692 -1.142 -1.452", "H -0.594 -3.267 0.958", "F -1.827 -2.438 -0.802", "O 1.325 1.194 1.849", "O 0.294 2.578 -0.277", "O -2.316 1.611 -0.308", "H -0.102 -0.247 -2.341", "H 1.921 -0.403 -1.053", "H 1.128 -2.295 -2.292", "H 2.293 1.197 1.880", "H 1.077 0.247 1.749", "H 0.792 2.330 -1.071", "H 0.720 2.075 0.461", "H -1.396 1.963 -0.332", "H -2.226 0.756 0.147"], "saddle 4": ["F 0.794 -2.983 -0.535", "Si 0.718 -1.449 -1.043", "F -0.831 -1.019 -1.169", "Si 2.464 0.003 -0.512", "H 0.348 -1.256 1.012", "F 1.009 -1.724 -2.636", "O -0.306 2.112 -0.705", "O -3.456 0.049 1.217", "O -0.903 0.662 1.436", "H 3.626 -0.888 -0.243", "H 2.182 0.819 0.685", "H 2.780 0.861 -1.681", "H -0.838 1.703 -1.402", "H -0.525 1.585 0.124", "H -3.828 0.734 0.642", "H -2.487 0.305 1.326", "H -0.606 1.002 2.293", "H -0.140 -0.517 1.192"], "intermediate 3": ["F -2.608 1.452 -0.747", "Si -0.931 1.557 -0.259", "F 0.785 1.698 0.217", "Si -1.287 0.213 1.644", "H -1.016 3.041 -0.241", "F -0.279 -3.200 -0.606", "O -0.419 0.809 -1.699", "O 1.125 -1.408 -1.437", "O 2.662 -0.213 0.486", "H -1.324 1.057 2.876", "H -2.563 -0.557 1.622", "H -0.186 -0.771 1.850", "H 0.557 -0.607 -1.586", "H -1.160 0.594 -2.287", "H 1.757 -1.113 -0.733", "H 0.310 -2.443 -0.942", "H 2.005 0.520 0.484", "H 2.573 -0.626 1.359"]}, "run_times": ["search by a learned potential (OrbMol-v2) plus a model of solvation, 2 runs (10 to 18 atoms): 170 to 827 s each on 16 vCPUs (Intel Xeon).", "convergence of saddles, with the descents to their ends, by B3LYP-D4 in C-PCM water, in PySCF, 9 runs (18 atoms): 195 to 852 s each on 8 vCPUs (AMD EPYC, Intel Xeon).", "relaxation of the lowest candidates by B3LYP-D4 in C-PCM water, in PySCF, 5 runs (18 atoms): 194 to 289 s each on 8 vCPUs (AMD EPYC).", "vibrations by B3LYP-D4 in C-PCM water, in PySCF, 9 runs (18 atoms): 178 to 299 s each on 16 vCPUs (AMD EPYC, Intel Xeon).", "search by a learned potential (OrbMol-v2) plus a model of solvation, 4 runs (2 to 8 atoms): 11 to 22 s each on 4 vCPUs (AMD EPYC).", "relaxation of the lowest candidates by B3LYP-D4 in C-PCM water, in PySCF, 5 runs (2 to 10 atoms): 12 to 149 s each on 4 vCPUs (AMD EPYC, Intel Xeon).", "vibrations by B3LYP-D4 in C-PCM water, in PySCF, 5 runs (2 to 10 atoms): 4 to 79 s each on 4 vCPUs (AMD EPYC, Intel Xeon).", "def2-TZVPD single points in PySCF, in four functionals in SMD water, and in ωB97M-V also in C-PCM and a vacuum, 14 runs (2 to 18 atoms): 5 to 282 s each on 4 vCPUs (AMD EPYC, Intel Xeon)."]}